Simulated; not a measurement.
{"formula": "ScZrPdIn", "space_group": "P4mm", "property": "Bader charges", "method": {"name": "r²SCAN, with Bader's analysis of the density", "program": "our DFT code", "known_error": "In our tests on over 100 crystals, our DFT code's and VASP's mean charges of an element differed by 0.01 e in the median, and by about 0.3 e at most, in perchlorates, where our DFT code's match a calculation with all the electrons."}, "notes": ["A Bader charge is not an oxidation state: in a salt it's usually smaller, and in an alloy it also counts how the atoms share the space.", "Our own script averages the atoms' charges, and gives any maximum of the density on a bond between two like atoms of a non-metal or metalloid to those atoms.", "Electrons between the atoms, as in an electride, count as an atom's unless the density has a maximum there."], "values": {"mean_charges_e": {"Sc": 1.5, "Zr": 1.15, "Pd": -1.58, "In": -1.07}, "mean_basin_volumes_Å3": {"Sc": 11.7, "Zr": 17.1, "Pd": 24.0, "In": 27.9}}, "structure": {"cell": {"a": 3.253, "c": 7.625}, "sites": [["Sc", "1a", 0, 0, 0], ["Zr", "1a", 0, 0, 0.4461], ["Pd", "1b", 0.5, 0.5, 0.2025], ["In", "1b", 0.5, 0.5, 0.7213]], "relaxed_in": "r²SCAN", "starting_structure": "a calculated one from the Alexandria database"}, "ground_state": {"method": "r²SCAN", "program": "our DFT code", "energy_above_hull_meV_per_atom": 71, "magnetic_order": "none"}, "run_times": {"this_property": ["Our DFT code, r²SCAN single point with Bader charges (4 atoms, 2,700 k-points): 27 s on 4 vCPUs (AMD EPYC)."]}}